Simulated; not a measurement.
{"formula": "Cs2LiIrCl6", "space_group": "P-3m1", "property": "spin–orbit splittings at the band edges", "method": {"name": "r²SCAN with spin–orbit coupling", "program": "dft", "known_error": "In our tests on 11 semiconductors with no atom heavier than tellurium, r²SCAN's split-off energies were typically 5% under the measured ones (in Carrier and Wei, arXiv:cond-mat/0403409), while its gaps are usually too narrow, and its spin splittings have had only one test against measurement (Sakano et al., arXiv:1205.3005)."}, "notes": ["The bands, and so the gap, were made self-consistent with spin–orbit coupling, with no atom moved.", "The crystal has an inversion, which with time reversal keeps every level twofold, so no band's spins are split.", "The remaining notes are on the crystal's structure and ground state.", "In our tests on compounds of Rh, Ir, Pd, Pt or Au with oxygen or a halogen, the gap in r²SCAN+rVV10 was typically 30 to 50% narrower than HSE06's, which may itself be too wide.", "With spin–orbit coupling a gap in r²SCAN+rVV10 is usually too narrow, so it needn't be nearer the real one than the gap without."], "structure": {"cell": {"a": 7.107, "c": 5.963}, "sites": [["Cs", "2d", "1/3", "2/3", 0.247], ["Li", "1a", 0, 0, 0], ["Ir", "1b", 0, 0, 0.5], ["Cl", "6i", 0.1565, 0.8435, 0.7301]], "relaxed_in": "r²SCAN+rVV10", "starting_structure": "a calculated one, made by putting other elements into a structure from the Materials Project or the Crystallography Open Database and relaxing it with the learned potential PET-OMat"}, "values": {"r²SCAN_gap_without_the_coupling_eV": 2.36, "r²SCAN_gap_with_the_coupling_eV": 2.24, "valence_top_at": "M", "conduction_bottom_at": "L", "valence_spin_splitting_meV": 0, "valence_spin_splitting_coefficient_α_eV_Å": 0, "conduction_spin_splitting_meV": 0, "conduction_spin_splitting_coefficient_α_eV_Å": 0}, "ground_state": {"method": "r²SCAN+rVV10", "program": "dft", "energy_above_hull_meV_per_atom": 0, "magnetic_order": "none"}, "notes_on_the_results": {"notes": ["Without the coupling, the valence edge at M has three levels within 526 meV. With it, the second pair of levels there lies 516 meV lower than the first, and the third 866 meV lower. The closest fit to one threefold level has a split-off energy of 587 meV, with the reverse of the coupling's sign in p orbitals. That doesn't count as a value, since levels so far apart may be unrelated, and fit by chance.", "Without the coupling, the conduction edge isn't a threefold level that lies clear of the other bands, so it gets no split-off energy."]}, "run_times": {"this_property": ["r²SCAN single point, 2 runs (10 atoms): 7 s (48 k-points) and 10 s (189 k-points) on 4 vCPUs (Intel Xeon).", "r²SCAN single point with band energies, 2 runs (10 atoms, 48 k-points): 14 s (bands at 80 k-points) and 15 s (bands at 56 k-points) on 4 vCPUs (Intel Xeon).", "r²SCAN+SOC single point with band energies (10 atoms, 48 k-points, with a search for the band edges over many further k-points): 9 s on 16 vCPUs (AMD EPYC).", "Together these used 5.5 vCPU-minutes."]}}